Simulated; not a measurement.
{"formula": "Ba2ZnBi2", "space_group": "Cmc2_1", "property": "relaxed structure and formation energy", "method": {"name": "r²SCAN+rVV10", "program": "dft"}, "notes": ["A learned potential took the relaxation's first steps, and DFT finished it. No distortion of lower symmetry was looked for, except any that an order of spins or orbitals brings, so the crystal may be unstable against one.", "The hull is built from a list of measured and predicted phases of these elements, in the same method. Most of those were relaxed by a learned potential and then loosely by DFT, which in a few left the potential's cell as it was.", "Without spin–orbit coupling, which lowers free atoms of Tl, Pb, Bi and Po, the cohesive energy is too high.", "A label such as Ba1 counts that element's sites, in the structure's order.", "The formation energy is relative to bcc Ba, hcp Zn and rhombohedral Bi.", "Without spin–orbit coupling, the gap in r²SCAN+rVV10 of a compound of Pb, Bi or Po can be far wider than the real one, as it is in PbTe and Bi₂Te₃.", "With spin–orbit coupling a gap in r²SCAN+rVV10 is usually too narrow, so it needn't be nearer the real one than the gap without."], "caution": "Some of these results are doubtful; see the notes after them.", "structure": {"cell": {"a": 4.893, "b": 18.263, "c": 8.443}, "sites": [["Ba", "4a", 0, 0.0291, 0], ["Ba", "4a", 0, 0.2103, 0.3168], ["Zn", "4a", 0, 0.4143, 0.1463], ["Bi", "4a", 0, 0.1619, 0.7154], ["Bi", "4a", 0, 0.4344, 0.7917]], "relaxed_in": "r²SCAN+rVV10", "before_relaxation": {"source": "a calculated one from the Open Quantum Materials Database", "space_group": "Cmc2_1", "cell": {"a": 4.948, "b": 18.529, "c": 8.588}, "sites": [["Ba", "4a", 0, 0.0285, 0], ["Ba", "4a", 0, 0.2102, 0.3221], ["Zn", "4a", 0, 0.4125, 0.1415], ["Bi", "4a", 0, 0.1622, 0.7172], ["Bi", "4a", 0, 0.4338, 0.7901]]}}, "values": {"formation_energy_eV_per_atom": -0.884, "energy_above_hull_meV_per_atom": 55, "cohesive_energy_eV_per_atom": 3.13, "band_gap_eV": 0.14, "gap_is_direct": true, "least_direct_gap_eV": 0.14, "density_g_per_cm3": 6.67, "volume_Å3_per_atom": 37.72, "magnetic_order": "none", "formation_energy_with_spin_orbit_eV_per_atom": -0.874, "band_gap_with_spin_orbit_eV": 0.0, "states_at_fermi_level_with_spin_orbit_per_eV_per_atom": null, "dimensions_of_bonding": 3, "is_polar": true, "nearest_neighbours_Å": {"Zn–Bi": 2.87, "Ba–Bi": 3.41}, "neighbours": {"Ba1": "6 Bi at 3.41 to 3.93 Å, 4 Zn (2 at 3.45 and 2 at 4.00 Å) and 3 Ba (1 at 4.26 and 2 at 4.35 Å)", "Ba2": "5 Bi (1 at 3.48, 2 at 3.49 and 2 at 3.61 Å), 1 Zn at 3.99 Å and 1 Ba at 4.26 Å", "Zn": "4 Bi (2 at 2.87 and 2 at 3.02 Å) and 5 Ba (2 at 3.45, 1 at 3.99 and 2 at 4.00 Å)", "Bi1": "2 Zn at 2.87 Å (117° apart) and 4 Ba (1 at 3.41, 1 at 3.48 and 2 at 3.49 Å) [1 more Ba at 3.93 Å]", "Bi2": "2 Zn at 3.02 Å (121° apart) and 6 Ba (2 at 3.47, 2 at 3.53 and 2 at 3.61 Å)"}, "lowest_mixture_of_other_formulas": [{"formula": "Ba11Bi10", "space_group": "Immm", "share_of_atoms": 0.572, "formation_energy_eV_per_atom": -1.142, "structure_is_by_analogy": true}, {"formula": "BaZn13", "space_group": "Fm-3c", "share_of_atoms": 0.215, "formation_energy_eV_per_atom": -0.219, "structure_is_from": "the Materials Project"}, {"formula": "Ba2Bi3", "space_group": "Immm", "share_of_atoms": 0.213, "formation_energy_eV_per_atom": -0.952, "structure_is_from": "the Materials Project"}], "energy_above_that_mixture_meV_per_atom": 19}, "measured": ["Measured on Ba2ZnBi2 (Ibam): volume 36.96 Å³/atom (200 K, diffraction)."], "notes_on_the_results": {"notes": ["The values with spin–orbit coupling rest on a further run, with no atom moved. All the others leave it out. Its states at the Fermi level have no value with spin–orbit coupling, since the mesh of k-points doesn't resolve so few.", "With a gap as narrow as this crystal's, r²SCAN+rVV10 can put the wrong valley lowest, as it does in Ge.", "The crystal lies 55 meV per atom above another structure of this formula, a measured one (COD 4315627) in space group Ibam. That structure has a formation energy of −0.938 eV per atom and 37.1 Å³ per atom, and is listed with 10 atoms in its primitive cell. On its own mesh of k-points, that structure's gap is 0.3 eV in r²SCAN+rVV10 (a full calculation, which looks between those k-points, may find it up to 1 eV narrower, or closed).", "No moments survive from a start with parallel spins.", "The band gap is direct, at Γ.", "With spin–orbit coupling it has no gap, as the valence and conduction bands overlap by at least 0.04 eV."], "on_the_method": {"known_error": "On compounds with a large volume per atom in our tests, it missed measured formation enthalpies by 0.06 eV per atom and volumes by 1.7% on average. Its competing phases and elements may have used any of our builds. Put on one zero, their energies agreed within 0.13 meV per atom in nine of ten, but about one magnetic run in fifty ended in another state."}}, "run_times": {"relaxation_and_ground_state": ["The learned potential PET-MAD, first guess at the structure, which DFT may not use (10 atoms): 14 s on 4 vCPUs (AMD EPYC).", "r²SCAN+rVV10 single point, 5 runs (10 atoms): from 10 s (45 k-points, light settings) to 32 s (160 k-points) on 4 vCPUs (AMD EPYC), summing to 93 s.", "r²SCAN+rVV10 relaxation, 2 runs (10 atoms): 11 s (144 k-points, 2 steps) and 14 s (48 k-points, 6 steps) on 16 vCPUs (AMD EPYC).", "r²SCAN+rVV10 single point with band energies (10 atoms, 60 k-points, bands at 102 k-points): 18 s on 16 vCPUs (AMD EPYC).", "r²SCAN+rVV10 single point with band energies, 2 runs (10 atoms, 60 k-points, bands at 4 k-points): 16 to 19 s each on 4 vCPUs (AMD EPYC).", "r²SCAN+rVV10+SOC single point with band energies, 2 runs (10 atoms, 45 k-points): 17 s (with a search for the band edges over many further k-points) and 18 s (bands at 10 k-points) on 16 vCPUs (AMD EPYC).", "r²SCAN+rVV10+SOC single point with density of states (10 atoms, 48 k-points, 384-point k-mesh for the density of states): 2.2 min on 16 vCPUs (AMD EPYC).", "Together these used 66 vCPU-minutes."]}}